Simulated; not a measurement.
{"formula": "Rb2TlZn2F7", "space_group": "I4/mmm", "property": "spin–orbit splittings at the band edges", "method": {"name": "r²SCAN with spin–orbit coupling", "program": "dft", "known_error": "In our tests on 11 semiconductors with no atom heavier than tellurium, r²SCAN's split-off energies were typically 5% under the measured ones (in Carrier and Wei, arXiv:cond-mat/0403409), while its gaps are usually too narrow, and its spin splittings have had only one test against measurement (Sakano et al., arXiv:1205.3005)."}, "notes": ["The bands, and so the gap, were made self-consistent with spin–orbit coupling, with no atom moved.", "The crystal has an inversion, which with time reversal keeps every level twofold, so no band's spins are split.", "Coordinates of k are in the reciprocal axes of the conventional cell.", "The remaining notes are on the crystal's structure and ground state.", "Without spin–orbit coupling, the gap in r²SCAN of a halide of Tl or Pb is typically about 10% too narrow."], "structure": {"cell": {"a": 4.128, "c": 21.912}, "sites": [["Rb", "4e", 0, 0, 0.1852], ["Tl", "2a", 0, 0, 0], ["Zn", "4e", 0, 0, 0.4061], ["F", "2b", 0, 0, 0.5], ["F", "4e", 0, 0, 0.3144], ["F", "8g", 0, 0.5, 0.0943]], "relaxed_in": "r²SCAN", "starting_structure": "a calculated one from the Alexandria database"}, "values": {"r²SCAN_gap_without_the_coupling_eV": 4.69, "r²SCAN_gap_with_the_coupling_eV": 4.61, "valence_top_at": "near k = (0.5, 0, 0.25)", "conduction_bottom_at": "zone-boundary point k = (0, 0, 1)", "valence_spin_splitting_meV": 0, "valence_spin_splitting_coefficient_α_eV_Å": 0, "conduction_spin_splitting_meV": 0, "conduction_spin_splitting_coefficient_α_eV_Å": 0}, "ground_state": {"method": "r²SCAN", "program": "dft", "energy_above_hull_meV_per_atom": 17, "magnetic_order": "none"}, "notes_on_the_results": {"notes": ["Without the coupling, neither edge is a threefold level that lies clear of the other bands, so no split-off energy is given."]}, "run_times": {"this_property": ["r²SCAN+SOC single point with band energies (12 atoms, 64 k-points, with a search for the band edges over many further k-points): 24 s on 16 vCPUs (Intel Xeon)."]}}